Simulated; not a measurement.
{"formula": "Ti5Ru6Sn", "space_group": "Immm", "property": "Mössbauer parameters", "of": {"nucleus": "99Ru"}, "method": {"name": "r²SCAN", "program": "dft", "known_error": "In our tests its isomer shifts missed 11 measured ones by 0.06 mm/s on average, of a range of 1.9."}, "notes": ["The parameters are for atoms at rest. Velocities are for the γ ray of 89.4 keV. The coupling is eQVzz, for the excited level's tabulated quadrupole moment Q of +231 mb (Stone, IAEA, INDC(NDS)-0833, 2021). A site's number counts its element's sites in the structure's order.", "The isomer shift is against Ru metal, from the density at the nucleus by a straight line that is fitted to the measured shifts of 11 sites. Four of those are complex ions, which we calculated in salts of our own choice. We haven't compared this nucleus's calculated couplings with measured ones.", "Spin–orbit coupling is left out, which can move the gradients at and beside Sn. In our tests it moved some heavy elements' by next to nothing, and Bi's in Bi₂Se₃ by over half."], "values": {"sites": {"Ru1": {"isomer_shift_mm_per_s": -0.21, "quadrupole_coupling_mm_per_s": 0.12, "Vzz_1e21_V_per_m2": 1.56, "asymmetry": 0.14, "Vzz_axis": "along c"}, "Ru2": {"isomer_shift_mm_per_s": -0.1, "quadrupole_coupling_mm_per_s": -0.03, "Vzz_1e21_V_per_m2": -0.43, "asymmetry": 0.38, "Vzz_axis": "along its bonds to Sn and Ti"}}, "mean_isomer_shift_mm_per_s": -0.14}, "structure": {"cell": {"a": 4.365, "b": 6.187, "c": 13.102}, "sites": [["Ti", "2a", 0, 0, 0], ["Ti", "4i", 0, 0, 0.3351], ["Ti", "4j", 0.5, 0, 0.1679], ["Ru", "4h", 0, 0.2606, 0.5], ["Ru", "8l", 0, 0.2448, 0.1702], ["Sn", "2d", 0.5, 0, 0.5]], "relaxed_in": "r²SCAN", "starting_structure": "a guess, made by putting other elements into another crystal's structure, and relaxing or resizing it with learned potentials"}, "ground_state": {"method": "r²SCAN", "program": "dft", "energy_above_hull_meV_per_atom": 8, "magnetic_order": "none"}, "notes_on_the_results": {"notes": ["By Löwdin's projections, Ru1's d orbitals hold 7.50 electrons, and dxy + dx²−y² − (dxz + dyz)/2 − dz² is +0.03, with z along the axis of Vzz; Ru2's d orbitals hold 7.44 electrons, and dxy + dx²−y² − (dxz + dyz)/2 − dz² is −0.02, with z along the axis of Vzz. These counts move charge from anions to cations, so they compare only between sites with like neighbours, and to about 0.03 electron. A positive imbalance makes Vzz more positive, but uneven p orbitals, which aren't counted, often outweigh it."]}, "run_times": {"this_property": ["r²SCAN single point with electric field gradients (12 atoms, 1,125 k-points): 16 s on 16 vCPUs (AMD EPYC).", "r²SCAN single point with electric field gradients (12 atoms, 480 k-points): 34 s on 4 vCPUs (AMD EPYC).", "r²SCAN single point (12 atoms, 480 k-points): 42 s on 4 vCPUs (AMD EPYC).", "Together these used 9.3 vCPU-minutes."]}}